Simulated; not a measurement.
{"formula": "Zr6Co16Si7", "space_group": "Fm-3m", "property": "dilute substitutional solute", "of": {"solute": "Ga"}, "method": {"name": "r²SCAN supercell, relaxed in a fixed cell and corrected for its strain", "program": "dft", "known_error": "In pure non-magnetic metals, plain r²SCAN missed 22 measured heats of solution by 0.13 eV on average and up to 0.5, 32 changes of volume by 0.6 Å³ and up to 3.8, with transition metals' the worst, and 18 bindings with a vacancy by 0.07 eV and up to 0.2, and all three heats at saturation were 0.3 to 0.7 eV too high; no compound was checked; no magnet was checked in this functional."}, "notes": ["One atom of Ga took the place of one of Si or Co or Zr in an antiferromagnetic supercell of 58 atoms that repeats every 8.0 Å, and the atoms were relaxed in the fixed cell. Each of five unlike sites was calculated.", "An element's sites are numbered in the order in which the structure lists them.", "The remaining notes are on the crystal's structure and ground state.", "r²SCAN can give a metal moments that are too large, or that the real one lacks, and can choose the wrong order."], "structure": {"cell": {"a": 11.376}, "sites": [["Zr", "24e", 0.291, 0, 0], ["Co", "32f", 0.12, 0.12, 0.12], ["Co", "32f", 0.3265, 0.3265, 0.3265], ["Si", "4a", 0, 0, 0], ["Si", "24d", 0, 0.25, 0.25]], "relaxed_in": "r²SCAN", "starting_structure": "a calculated one from the Materials Project"}, "values": {"replaces": "Si", "site": ["Si", "4a", 0, 0, 0], "heat_of_solution_from_its_element_eV": -0.66, "chemical_potential_of_the_replaced_atom_for_that_heat_from_its_element_eV": -1.77, "heat_of_solution_at_saturation_eV": 0.17, "change_of_volume_Å3_per_solute_atom": 4.3}, "ground_state": {"method": "r²SCAN", "program": "dft", "energy_above_hull_meV_per_atom": 0, "magnetic_order": "antiferromagnetic"}, "notes_on_the_results": {"notes": ["Its heat of solution on Si1 is −0.66 eV, counted from α-Ga (space group Cmce), so dissolving it gives off heat. That is for the growth of the host that favours the solute most, with a chemical potential, counted from the element at 0 K, of −1.77 eV for Si, in equilibrium with solid ZrCoSi from the Materials Project and solid Zr₆Co₂₃ from the Materials Project. The heat would be −0.51 eV on Si2, 0.41 eV on Co1, 0.42 eV on Co2 and 0.57 eV on Zr, in the growth that favours each. So those differences needn't be site preferences. The Ga prefers the site of Si1 to that of Co1 by 1.13 eV where the host is grown poorest in Si, the site of Si1 to that of Co1 by 0.42 eV where it is poorest in Co, and the site of Si1 to that of Co1 by 0.45 eV where it is poorest in Zr. At saturation the heat on Si1 is 0.17 eV, with chemical potentials, counted from the elements at 0 K, of −0.40 eV for Ga and −1.34 eV for Si, in equilibrium with elemental Co, solid ZrCo₆Ga₆ from Alexandria and solid Co₂ZrGa from the Materials Project. That heat depends on how stable solid ZrCo₆Ga₆ really is, for which only a predicted structure was used. The higher the heat at saturation, the less dissolves.", "With the Ga on Si1, relaxing moves the nearest atoms: 8 Co by 0.04 Å outwards. The Ga stays on the site, and as nearest neighbours has 8 Co at 2.41 Å. By the cell's stress and the host's bulk modulus, each atom of Ga would swell the crystal by 4.3 Å³, or 34% of a mean atom's volume. For the fixed cell's strain, 0.01 eV has been taken off its energy there. The Ga has next to no moment.", "On Si2 the Ga would change the volume by +3.4 Å³, and has 8 Co at 2.37 to 2.53 Å. On Co1 it would change the volume by +3.5 Å³, and has 4 Si at 2.50 to 2.61 Å, 6 Co at 2.52 to 2.68 Å and 3 Zr at 2.81 Å. On Co2 it would change the volume by +3.8 Å³, and has 3 Si at 2.43 Å, 6 Co at 2.49 Å and 3 Zr at 2.89 Å. On Zr it would change the volume by −4.9 Å³, and has 8 Co at 2.76 to 2.83 Å, 4 Si at 2.94 Å and 4 Zr at 3.20 Å.", "No site between the atoms was calculated. Each cell was relaxed again after the Ga had been pushed 0.3 Å off its place, so that no symmetry could hold it. That gained no more than 0.02 eV. A lower form may still have been missed. Zero-point motion and the entropy of vibrations are left out."]}, "run_times": {"this_property": ["Choice of a supercell: 3 s on 16 vCPUs (AMD EPYC).", "r²SCAN single point, 8 runs (spin-polarised): from 4.0 min (29 atoms, 392 k-points) to 7.5 min (58 atoms, 196 k-points) on 16 vCPUs (AMD EPYC), summing to 44 min.", "r²SCAN relaxation in a fixed cell, 15 runs (58 atoms, 25 k-points, spin-polarised): from 47 s (4 steps) to 2.7 min (5 steps) on 16 vCPUs, summing to 28 min.", "Together these used 19 vCPU-hours.", "Its runs, timed or not, include those on the perfect crystal, but not any shared ones behind its elements' energies and its competing phases."]}}